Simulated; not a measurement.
{"formula": "AmVSiO5", "space_group": "P-1", "property": "relaxed structure and formation energy", "method": {"name": "r²SCAN+U (U = 1 eV on V)", "program": "dft", "known_error": "On oxides and halides with a U in our tests, it missed measured formation enthalpies by 0.03 eV per atom and volumes by 1% on average."}, "notes": ["DFT took every step of the relaxation. No distortion of lower symmetry was looked for, except any that an order of spins or orbitals brings, so the crystal may be unstable against one.", "The values with spin–orbit coupling rest on a further run, with no atom moved and the spins started along c. All the others leave it out. With Pa to Cm we haven't tested the coupling's effect on the formation energy against measurement, and it can differ much between functionals and between programs.", "The hull is built from a list of measured and predicted phases of these elements, in the same method. Most of those were relaxed by a learned potential and then loosely by DFT, which in a few left the potential's cell as it was.", "The energies of the metals with a U, and of O₂, F₂ and Cl₂, each have a shift that is fitted to measured formation enthalpies.", "The density takes Am's mass number as 243.", "A label such as V1 counts that element's sites, in the structure's order.", "Nearly all the compounds of Am from which the hull is built are copies of like elements' compounds, so a missing competing phase is likelier than usual.", "A partly filled 5f shell has several states in r²SCAN, and a calculation can end in one that is up to 0.1 eV per atom above the lowest, with another gap and another ranking of the magnetic orders. In our tests against measurement, r²SCAN bound trivalent americium too weakly, by about 0.8 eV for each Am atom, and tetravalent by 0.4. So it can make americium divalent where it really isn't.", "The moments on americium are the spins alone, without the orbital moment. In trivalent americium, the usual kind, the orbital moment cancels the spin, so americium may really have no moment.", "Americium has no stable isotope, so this crystal is radioactive.", "Its gap is called direct or indirect in the zone of the magnetic cell, which is twice as large as the crystal's primitive cell and folds its bands. r²SCAN puts the filled 5f levels of americium too high and the empty ones too low, so the real gap may be much wider than r²SCAN's, as it was by 1.5 to 2 eV in our tests of three dioxides.", "r²SCAN+U can choose the wrong magnetic order, or give one to a crystal that really has none."], "caution": "Some of these results are doubtful; see the notes after them.", "values": {"formation_energy_eV_per_atom": -3.061, "energy_above_hull_meV_per_atom": 0, "band_gap_eV": 0.56, "gap_is_direct": false, "least_direct_gap_eV": 0.6, "density_g_per_cm3": 7.01, "volume_Å3_per_atom": 11.9, "magnetic_order": "antiferromagnetic", "kind_of_order_is_decided_in_this_method": true, "net_moment_μB_per_formula_unit": 0.0, "formation_energy_with_spin_orbit_eV_per_atom": -3.077, "band_gap_with_spin_orbit_eV": 0.5, "dimensions_of_bonding": 3, "is_polar": false, "nearest_neighbours_Å": {"Si–O": 1.63, "V–O": 1.87, "Am–O": 2.24}, "neighbours": {"Am": "8 O at 2.24 to 2.93 Å [2 more O at 3.43 to 3.48 Å]", "V1 and V2": "6 O at 1.87 to 2.13 Å [VO₆ octahedron, uneven bonds, angles 85 to 95°]", "Si": "4 O (2 at 1.63 and 2 at 1.64 Å) [SiO₄ tetrahedron, angles 104 to 114°]", "O1": "2 V at 1.87 and 1.89 Å (137° apart) and 1 Am at 2.24 Å", "O2 and O4": "1 Si at 1.63 to 1.64 Å, 1 V at 2.10 to 2.13 Å (Si–O–V 125 to 128°) and 2 Am at 2.45 to 2.62 Å", "O3": "1 Si at 1.63 Å, 1 V at 2.03 Å (Si–O–V 138°) and 1 Am at 2.41 Å", "O5": "1 Si at 1.64 Å, 1 V at 2.09 Å (Si–O–V 141°) and 2 Am at 2.60 and 2.93 Å"}, "shortest_distances_of_other_pairs_Å": {"Am–Si": 3.16, "V–Si": 3.32, "Am–V": 3.38, "V–V": 3.5, "Si–Si": 3.9}, "lowest_mixture_of_other_formulas": [{"formula": "Am2Si2O7", "space_group": "P2_12_12_1", "share_of_atoms": 0.688, "formation_energy_eV_per_atom": -3.284, "structure_is_by_analogy": true}, {"formula": "V2O3", "space_group": "C2/c", "share_of_atoms": 0.312, "formation_energy_eV_per_atom": -2.517, "structure_is_from": "the Materials Project"}], "energy_above_that_mixture_meV_per_atom": -17}, "structure": {"cell": {"a": 5.521, "b": 5.597, "c": 6.996, "alpha": 105.05, "beta": 101.88, "gamma": 106.81}, "sites": [["Am", "2i", 0.3408, 0.6877, 0.2349], ["V", "1a", 0, 0, 0], ["V", "1b", 0, 0, 0.5], ["Si", "2i", 0.3143, 0.673, 0.7429], ["O", "2i", 0.0649, 0.9123, 0.2406], ["O", "2i", 0.0925, 0.6687, 0.8655], ["O", "2i", 0.2684, 0.3757, 0.5934], ["O", "2i", 0.3112, 0.8668, 0.6033], ["O", "2i", 0.3987, 0.2393, 0.081]], "relaxed_in": "r²SCAN+U (U = 1 eV on V)", "before_relaxation": {"source": "a guess, made by putting other elements into another crystal's structure, with its cell estimated from like compounds, by learned potentials and a fit to DFT's volumes", "space_group": "C2/c", "cell": {"a": 6.632, "b": 8.814, "c": 6.987, "beta": 113.21}, "sites": [["Am", "4e", 0, 0.3315, 0.25], ["V", "4a", 0, 0, 0], ["Si", "4e", 0, 0.6824, 0.25], ["O", "4e", 0, 0.0619, 0.25], ["O", "8f", 0.1039, 0.214, 0.6164], ["O", "8f", 0.1817, 0.431, 0.9131]]}}, "notes_on_the_results": {"notes": ["The crystal's relaxation began in space group C2/c with 16 atoms in the primitive cell, and didn't keep that symmetry.", "Through its 8 O, Am shares edges with 3 Am, 4 V and 2 Si, and corners with 1 V and 3 Si. Through its 6 O, V1 shares edges with 4 Am, and corners with 2 Am, 2 V (V–O–V 137°) and 4 Si. Through its 6 O, V2 shares edges with 4 Am, and corners with 2 V (V–O–V 137°) and 4 Si. Through its 4 O, Si shares edges with 2 Am, and corners with 3 Am and 4 V.", "The formation energy is relative to distorted double hcp Am (antiferromagnetic in r²SCAN, unlike the real metal), V's fitted energy, diamond Si and O₂'s fitted energy.", "No other structure of this formula was found to lie lower.", "Occupations of the d shells' natural orbitals, out of 1 for each spin, with U = 1 eV on V: V1, majority 0.99, 0.87, 0.31, 0.20, 0.19 and minority 0.24, 0.17, 0.12, 0.09, 0.06; V2, majority 0.99, 0.90, 0.30, 0.19, 0.17 and minority 0.24, 0.17, 0.12, 0.08, 0.06.", "The electrons with a U may settle in several states, and this is the lowest that a search found in this cell.", "Spin–orbit coupling changes the gap by at most a third, and on average narrows the direct gaps by under a third of the least one, so the bands are taken not to be inverted by it."]}, "run_times": {"relaxation_and_ground_state": ["r²SCAN+U single point, 4 runs (16 atoms, 48 k-points, spin-polarised): 60 s to 8.7 min each on 4 vCPUs (Intel Xeon), summing to 14 min.", "r²SCAN+U single point, 28 runs (spin-polarised): from 11 s (16 atoms, 72 k-points, light settings) to 3.5 min (32 atoms, 120 k-points) on 16 vCPUs, summing to 22 min.", "r²SCAN+U search for the lowest filling of the orbitals, 3 runs (spin-polarised, light settings): from 1.8 min to 6.3 min (both of those: 16 atoms, 18 k-points) on 4 vCPUs (Intel Xeon), summing to 10 min.", "r²SCAN+U relaxation, 5 runs (spin-polarised): from 40 s (16 atoms, 100 k-points, 4 steps) to 9.2 min (16 atoms, 245 k-points, 20 steps) on 16 vCPUs, summing to 29 min.", "r²SCAN+U single point with band energies, 3 runs (32 atoms, spin-polarised): from 32 s (48 k-points, bands at 15 k-points) to 3.1 min (120 k-points, bands at 179 k-points) on 16 vCPUs, summing to 4.5 min.", "r²SCAN+U+SOC single point with band energies (32 atoms, 48 k-points, bands at 15 k-points): 6.2 min on 16 vCPUs (AMD EPYC).", "r²SCAN+U+SOC single point with band energies (32 atoms, 48 k-points, with a search for the band edges over many further k-points): 43 min on 32 vCPUs (Intel Xeon).", "Together these used 41 vCPU-hours."]}}